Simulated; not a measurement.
{"formula": "V4O5(PO4)2", "space_group": "P1", "property": "effective masses", "method": {"name": "r²SCAN+U without spin–orbit coupling or phonons, as the bare bands' conductivity masses, averaged over each edge's carriers at 300 K", "program": "The DFT code and BoltzTraP2 26.3.1"}, "notes": ["A carrier's mass is the harmonic mean over directions.", "The distance to the next band is the least at one k-point, among the states within 0.1 eV of the edge.", "A density-of-states mass is that of one band with both spins which would hold as many carriers.", "The moments are held in their order, which a real crystal may have lost at 300 K. Another order, even of nearly the same energy, can halve or double a heavy mass.", "Values are capped at 50 mₑ. A heavier mass is only rough, and the interpolation's noise can make it far too light.", "These masses can depend strongly on the U, and with the same U two codes differed by a quarter in one of our tests. Real carriers in such a crystal may hop as small polarons, which are left out.", "Coordinates of k are in the reciprocal axes of the conventional cell.", "The remaining notes are on the crystal's structure and ground state.", "r²SCAN+U can choose the wrong magnetic order, or give one to a crystal that really has none.", "A U can give moments to a compound with one d electron that really has none, as it does the metal SrVO₃, and VO₂, whose ions really pair."], "caution": "Some of these results are doubtful; see the notes after them.", "structure": {"cell": {"a": 4.87, "b": 4.922, "c": 8.651, "alpha": 88.83, "beta": 79.67, "gamma": 80.52}, "sites": [["V", "1a", 0, 0, 0], ["V", "1a", 0.144, 0.2917, 0.3558], ["V", "1a", 0.3114, 0.4901, 0.7431], ["V", "1a", 0.4833, 0.7254, 0.4149], ["P", "1a", 0.5522, 0.5477, 0.0596], ["P", "1a", 0.8153, 0.9683, 0.6439], ["O", "1a", 0.0292, 0.9773, 0.4882], ["O", "1a", 0.0951, 0.1031, 0.158], ["O", "1a", 0.1599, 0.256, 0.846], ["O", "1a", 0.2733, 0.4635, 0.5264], ["O", "1a", 0.3633, 0.6866, 0.9426], ["O", "1a", 0.3632, 0.5603, 0.2286], ["O", "1a", 0.5022, 0.0337, 0.3329], ["O", "1a", 0.5772, 0.8039, 0.6212], ["O", "1a", 0.6454, 0.2462, 0.0142], ["O", "1a", 0.6863, 0.26, 0.696], ["O", "1a", 0.7937, 0.7004, 0.0683], ["O", "1a", 0.8259, 0.4939, 0.3701], ["O", "1a", 0.9795, 0.8167, 0.7673]], "relaxed_in": "r²SCAN+U (U = 1 eV on V)", "starting_structure": "a calculated one from the Materials Project"}, "values": {"electron_mass_mₑ": 2.6, "electron_masses_by_direction_mₑ": {"along [1−10]": 0.91, "at 15° from [110]": 28, "at 10° from c": "over 50"}, "electron_density_of_states_mass_mₑ": 5.4, "effective_density_of_conduction_states_at_300_K_per_cm3": 3.1e+20, "conduction_bottom_at": "near k = (0.34, −0.17, 0.22)", "distance_to_the_next_conduction_band_of_its_spin_eV": 0.28, "distance_to_the_conduction_bottom_of_the_other_spin_eV": 0.88, "hole_mass_mₑ": 9.7, "hole_masses_by_direction_mₑ": {"at 12° from b": 6.3, "at 31° from [1−11]": 9.6, "at 3° from [10−1]": 21}, "hole_density_of_states_mass_mₑ": 6.0, "effective_density_of_valence_states_at_300_K_per_cm3": 3.7e+20, "valence_top_at": "near k = (0.35, 0.54, 0.18)", "distance_to_the_next_valence_band_of_its_spin_eV": 0.1, "distance_to_the_valence_top_of_the_other_spin_eV": 1.38}, "ground_state": {"method": "r²SCAN+U", "program": "dft", "energy_above_hull_meV_per_atom": 0, "magnetic_order": "ferromagnetic"}, "notes_on_the_results": {"notes": ["Electrons, whose edge lies at a point near k = (0.34, −0.17, 0.22): 0.91 mₑ along [1−10], 27.8 at 15° from [110] and 74 at 10° from c, with a harmonic mean of 2.61. Their density-of-states mass, that of one band with both spins which would hold as many carriers as all their valleys do, is 5.36 mₑ. At the edge's own wavevector, the next band of its spin lies 0.52 eV higher. Among the states within 0.1 eV of the edge, that vertical distance falls to about 0.28 eV. The other spin's edge lies about 0.88 eV higher.", "HSE06 puts the conduction bottom at zone-boundary point k = (0.5, 0, 0.5), so the electrons' masses may differ from these.", "The gap of these bands, 1.16 eV, is well under HSE06's, 2.63, but HSE06 can overstate the gaps of such compounds, so either may be the nearer.", "The remaining notes are on the crystal's structure and ground state.", "The gap depends on the magnetic order: on the k-points of the final runs in r²SCAN+U, an order with opposed spins at +2.3 meV per V has a gap about 0.3 eV wider than the given order's."], "on_the_method": {"known_error": "We have no test on magnets or on bands as narrow as its holes', whose masses depend strongly on the functional and the U, and whose real carriers often hop as small polarons."}}, "run_times": {"this_property": ["r²SCAN+U single point with band energies, 6 runs (19 atoms, 256 k-points, spin-polarised): from 43 s (bands at 2 k-points) to 97 s (bands at 320 k-points) on 16 vCPUs (AMD EPYC), summing to 7.1 min.", "BoltzTraP2, band interpolation and Boltzmann transport (19 atoms, 5 bands, 671 irreducible k-points): 9 s on 4 vCPUs (AMD EPYC).", "Together these used 1.9 vCPU-hours."]}}